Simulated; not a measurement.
{"step": "CH3C(C)CHC(C)CH3* + O* → CH3C(C)CHC(C)CH2* + OH*", "face": "Ru(0001)", "about": "Part of a network of reactions for the thermal atomic layer deposition of Ru on itself. The slab was cut from the crystal at rev-vdW-DF2's lattice (a = 2.711, c = 4.276 Å), and is 6.4 Å thick, with its lowest 50% of atoms held. In rev-vdW-DF2's tests of this slab with Cl, CO and an adatom, a finer k-mesh than the energies' moved an energy of adsorption by up to 0.01 eV (0.5%), a wider cell (where the site was the same) by 0.01 eV (0.6%), and more held layers by 0.07 eV (3.3%), where the percentages are of those energies' mean size.", "method": "Plane-wave PAW DFT in our DFT code. rev-vdW-DF2 made the structures and vibrations, from starts that learned potentials proposed, and r²SCAN+rVV10, optB88-vdW and RPBE are single points on those structures. optB88-vdW is close kin to rev-vdW-DF2, so their agreement shows little, and RPBE has no dispersion, so it binds large fragments too weakly. A star marks what is adsorbed. Each fragment is alone in its cell on a clean face, where a film that grows is crowded and rough. Energies are electronic, with no zero-point energy unless they say so. The slab is Ru64, with its lowest 32 atoms held, in a cell of 1.02 nm² by 25 Å, with a dipole correction. Its k-mesh is 2×2 shifted for structures and 3×3 shifted for energies, which are extrapolated from a Gaussian smearing of 0.2 eV. Each energy had a search for lower electronic states. rev-vdW-DF2's also tested for a magnet, and the other methods have spin only where it found one. Wavenumbers are with the slab held still, so by the reduced mass the stretch of a bond to one of its atoms is too low, by up to about half where that atom is much the lighter. Reactants and products are each at their lowest found, and apart, from runs that aren't among those timed here. Atoms count as bonded within 1.22 times the sum of their covalent radii plus 0.1 Å, and hollows of different stacking aren't told apart.", "search": "The learned potential PET-MAD began 18 scans and 40 guesses with the bonds half made, and refined the lowest, which it also tried at 24 other places. Another learned potential climbed from 32 copies of the lowest tops. DFT tried 4 of the lowest paths, and a lower one may exist. Moves between sites and conformers are taken to be faster than the step. One calculator jumped between all these structures, which is the likely cause of any warning on its trajectory's energy.", "known_errors": ["Against 15 barriers of small molecules on Ru, Rh, Ir and NiAl, derived from measurements (three are those of functionals that match molecular beams, one of them RPBE), the mean absolute error was 0.41 eV (46% of the mean size) in rev-vdW-DF2, 0.50 (55%) in r²SCAN+rVV10, 0.35 (39%) in optB88-vdW and 0.16 (18%) in RPBE. On average rev-vdW-DF2 put the 7 from the gas 0.56 eV (77%) too low, the 5 splittings on the surface 0.29 eV (31%) too low and the 3 recombinations 0.28 eV (22%) too high. In rev-vdW-DF2, 29 differences between them of over 0.2 eV (0.87 on average) were 58% off, and 86% had the right sign. So rev-vdW-DF2 missed our pass mark (0.2 eV and 25%, with differences under 50% off and 85% right in sign). RPBE met it. Trends between faces are barely tested. No measured case had a halogen, a precursor or a large ligand, or was on Mo or a silicide.", "A random 162 steps were searched again on PET-MAD alone, about three times as hard and from another seed. In rev-vdW-DF2 its top was over 0.1 eV lower (about 14% of a typical barrier) in 24, and that much higher in 11. Only 10 of the lower ones were converged saddles that lead to the products, and those were at most 0.5 eV lower.", "As a test of the program alone, VASP made r²SCAN+rVV10 single points on the same structures for 1099 steps of smaller fragments without spin. Its barriers differed from our DFT code's by a mean 0.004 eV (0.6% of their mean size), and by at most 0.03."], "outcome": "The top is a saddle that was converged on DFT's forces, with a negative curvature along its mode. DFT relaxations from its two sides gave the structures before and after it. Those could stop at 0.05 eV/Å, so either may be a shelf and no true minimum.", "top_above_the_reactants_eV": {"rev-vdW-DF2": 1.68, "r²SCAN+rVV10": 1.87, "optB88-vdW": 1.62, "RPBE": 1.52, "range": "0.35 eV, 21% of their mean size (0.25 eV without RPBE)"}, "reaction_energy_eV": {"rev-vdW-DF2": 0.82, "r²SCAN+rVV10": 0.8, "optB88-vdW": 0.92, "RPBE": 1.0, "range": "0.20 eV, 23% of their mean size (0.12 eV without RPBE)", "signs": "agree"}, "rates": {"about": "By transition-state theory, at kT/h over the highest in free energy of the top and the two sides, with no tunnelling, diffusion or count of equivalent paths. Where two fragments meet, a constant is per site, and is to be multiplied by both coverages. The adsorbate's atoms vibrate harmonically on a rigid slab, with imaginary modes and those under 50 cm⁻¹ raised to that, which understates the entropy of what is loosely bound.", "°C": [200, 300, 400], "forward": {"rev-vdW-DF2_zero_point_change_to_the_top_eV": -0.13, "rev-vdW-DF2_prefactor_over_the_top_at_300_°C_per_s": "7.7e+12", "log10_rate_constant_per_s": {"rev-vdW-DF2": [-3.7, -0.8, 1.3], "r²SCAN+rVV10": [-5.7, -2.4, -0.1], "optB88-vdW": [-3.0, -0.2, 1.8], "RPBE": [-1.9, 0.7, 2.6], "range": [3.8, 3.1, 2.7], "range_without_RPBE": [2.7, 2.2, 1.9]}}, "backward": {"rev-vdW-DF2_zero_point_change_to_the_top_eV": -0.09, "rev-vdW-DF2_prefactor_over_the_top_at_300_°C_per_s": "7.5e+12", "log10_rate_constant_per_s": {"rev-vdW-DF2": [4.6, 6.0, 7.0], "r²SCAN+rVV10": [2.3, 4.2, 5.5], "optB88-vdW": [6.3, 7.5, 8.3], "RPBE": [8.3, 9.1, 9.7], "range": [6.0, 4.9, 4.2], "range_without_RPBE": [4.0, 3.3, 2.8]}}}, "in_rev-vdW-DF2": {"apart": {"CH3C(C)CHC(C)CH3*": "C to 3 Ru (×2); C to 1 Ru (×2)", "O*": "O to 3 Ru", "CH3C(C)CHC(C)CH2*": "C to 3 Ru (×2); C to 1 Ru (×3)", "OH*": "O to 3 Ru"}, "along_the_path": {"before": {"eV_against_the_top_on_the_structures_mesh": -1.11, "parting_C11–H13_Å": 1.1, "forming_H13–O15_Å": 2.32, "bonded": "C to 3 Ru (×2); O to 3 Ru"}, "top": {"eV_against_the_top_on_the_structures_mesh": 0.0, "parting_C11–H13_Å": 1.54, "forming_H13–O15_Å": 1.12, "bonded": "C to 3 Ru (×2); O to 3 Ru"}, "after": {"eV_against_the_top_on_the_structures_mesh": -0.08, "parting_C11–H13_Å": 2.14, "forming_H13–O15_Å": 0.99, "bonded": "C to 3 Ru (×2); O to 3 Ru"}}, "at_the_top": {"bonds_to_the_slab_Å": {"C1–Ru(s)": [2.01, 2.02, 2.08], "C10–Ru(s)": [1.98, 2.03, 2.12], "O15–Ru(s)": [2.1, 2.1, 2.11]}, "own_bonds_Å": {"C1–C2": 1.44, "C2–C3": 1.51, "C2–C7": 1.38, "C7–C9": 1.44, "C9–C10": 1.45, "C9–C11": 1.41}, "bader_charge_e": -1.48, "bader_charges_e": {"C1": -0.5, "C2": 0.01, "C3": 0.03, "C7": -0.01, "C9": 0.02, "C10": -0.48, "C11": -0.15, "O15": -0.99}, "work_function_eV": {"clean": 5.3, "with_it": 4.52}, "d_band_centre_of_the_bonded_atoms_when_clean_eV": -1.46, "largest_move_of_a_slab_atom_Å": 0.11, "wavenumbers_cm-1": "778i 66 120 129 174 216 251 300 311 334 352 384 416 485 505 522 561 586 614 670 690 826 921 970 977 1004 1009 1020 1086 1172 1232 1298 1347 1349 1377 1413 1422 1462 1519 2925 2976 3015 3022 3051 3111", "structure_Å": "C1 0.00 0.00 1.32; C2 -0.40 -0.11 2.70; C3 0.08 -1.31 3.48; H4 1.17 -1.27 3.61; H5 -0.14 -2.24 2.93; H6 -0.40 -1.35 4.47; C7 -1.17 0.86 3.31; H8 -1.46 0.69 4.35; C9 -1.64 2.09 2.72; C10 -1.29 2.40 1.35; C11 -2.56 2.90 3.42; H12 -2.83 2.63 4.44; H13 -3.70 2.54 2.44; H14 -2.65 3.95 3.14; O15 -4.16 2.41 1.43; Ru(s) -1.45 -0.81 0.06; Ru(s) 1.38 -0.79 0.08; Ru(s) -0.01 1.59 0.08; Ru(s) -2.78 1.58 0.08; Ru(s) -1.35 3.99 0.09; Ru(s) -5.50 1.56 0.04; Ru(s) -4.12 3.98 0.04"}}, "run_times": ["a search for a fragment's poses with the learned potential PET-MAD (78 atoms): 294 s on 16 vCPUs (AMD EPYC).", "a search for a step's saddles with the learned potential PET-MAD (79 atoms): 796 s on 16 vCPUs (AMD EPYC).", "rev-vdW-DF2 search for a saddle and its ends in our DFT code, with the learned potential PET-MAD choosing the steps, 2 runs (79 atoms): 292 to 751 s each on 16 vCPUs (AMD EPYC).", "rev-vdW-DF2 relaxation of a slab in our DFT code (64 atoms): 29 s on 16 vCPUs (AMD EPYC).", "rev-vdW-DF2 single point on a slab in our DFT code, with a search for lower electronic states, 3 runs (64 to 79 atoms): 18 to 355 s each on 16 vCPUs (AMD EPYC).", "r²SCAN+rVV10 single point on a slab in our DFT code, with a search for lower electronic states, 2 runs (64 to 79 atoms): 115 to 162 s each on 16 vCPUs (AMD EPYC).", "optB88-vdW single point on a slab in our DFT code, with a search for lower electronic states, 2 runs (64 to 79 atoms): 35 to 55 s each on 16 vCPUs (AMD EPYC).", "RPBE single point on a slab in our DFT code, with a search for lower electronic states, 2 runs (64 to 79 atoms): 31 to 42 s each on 16 vCPUs (AMD EPYC).", "searches for saddles and their ends with a learned potential, and not DFT (79 atoms): 23 s on one shared H100.", "rev-vdW-DF2 force constants of an adsorbate by finite differences in our DFT code, 3 runs (79 atoms): 404 to 554 s each on 16 vCPUs (AMD EPYC)."]}